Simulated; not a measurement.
{"step": "CH3C(CH)CH3* → CH3C(C)CH3* + H*", "face": "Rh(111)", "about": "Part of a network of reactions for the thermal atomic layer deposition of Rh on itself. The slab was cut from the crystal at rev-vdW-DF2's lattice (a = 3.811 Å), and is 6.6 Å thick, with its lowest 50% of atoms held. In rev-vdW-DF2's tests of this slab with Cl, CO and an adatom, a finer k-mesh than the energies' moved an energy of adsorption by up to 0.01 eV (0.6%), a wider cell (where the site was the same) by 0.04 eV (2.1%), and more held layers by 0.06 eV (3.0%), where the percentages are of those energies' mean size. The clean slab has no moment in rev-vdW-DF2, but r²SCAN+rVV10 has a magnetic state that is 3 meV an atom lower, which isn't used.", "method": "Plane-wave PAW DFT in our DFT code. rev-vdW-DF2 made the structures and vibrations, from starts that learned potentials proposed, and r²SCAN+rVV10, optB88-vdW and RPBE are single points on those structures. optB88-vdW is close kin to rev-vdW-DF2, so their agreement shows little, and RPBE has no dispersion, so it binds large fragments too weakly. A star marks what is adsorbed. Each fragment is alone in its cell on a clean face, where a film that grows is crowded and rough. Energies are electronic, with no zero-point energy unless they say so. The slab is Rh64, with its lowest 32 atoms held, in a cell of 1.01 nm² by 25 Å, with a dipole correction. Its k-mesh is 2×2 shifted for structures and 3×3 shifted for energies, which are extrapolated from a Gaussian smearing of 0.2 eV. Each energy had a search for lower electronic states. rev-vdW-DF2's also tested for a magnet, and the other methods have spin only where it found one. Wavenumbers are with the slab held still, so by the reduced mass the stretch of a bond to one of its atoms is too low, by up to about half where that atom is much the lighter. Reactants and products are each at their lowest found, and apart, from runs that aren't among those timed here. Atoms count as bonded within 1.22 times the sum of their covalent radii plus 0.1 Å, and hollows of different stacking aren't told apart.", "search": "The learned potential PET-MAD began 18 scans and 40 guesses with the bonds half made, and refined the lowest, which it also tried at 24 other places. Another learned potential climbed from 32 copies of the lowest tops. DFT tried 2 of the lowest paths, and a lower one may exist. Moves between sites and conformers are taken to be faster than the step. One calculator jumped between all these structures, which is the likely cause of any warning on its trajectory's energy.", "known_errors": ["Against 15 barriers of small molecules on Ru, Rh, Ir and NiAl, derived from measurements (three are those of functionals that match molecular beams, one of them RPBE), the mean absolute error was 0.41 eV (46% of the mean size) in rev-vdW-DF2, 0.50 (55%) in r²SCAN+rVV10, 0.35 (39%) in optB88-vdW and 0.16 (18%) in RPBE. On average rev-vdW-DF2 put the 7 from the gas 0.56 eV (77%) too low, the 5 splittings on the surface 0.29 eV (31%) too low and the 3 recombinations 0.28 eV (22%) too high. In rev-vdW-DF2, 29 differences between them of over 0.2 eV (0.87 on average) were 58% off, and 86% had the right sign. So rev-vdW-DF2 missed our pass mark (0.2 eV and 25%, with differences under 50% off and 85% right in sign). RPBE met it. Trends between faces are barely tested. No measured case had a halogen, a precursor or a large ligand, or was on Mo or a silicide.", "A random 162 steps were searched again on PET-MAD alone, about three times as hard and from another seed. In rev-vdW-DF2 its top was over 0.1 eV lower (about 14% of a typical barrier) in 24, and that much higher in 11. Only 10 of the lower ones were converged saddles that lead to the products, and those were at most 0.5 eV lower.", "As a test of the program alone, VASP made r²SCAN+rVV10 single points on the same structures for 1099 steps of smaller fragments without spin. Its barriers differed from our DFT code's by a mean 0.004 eV (0.6% of their mean size), and by at most 0.03."], "outcome": "The top is a saddle that was converged on DFT's forces, with a negative curvature along its mode. DFT relaxations from its two sides gave the structures before and after it. Those could stop at 0.05 eV/Å, so either may be a shelf and no true minimum.", "top_above_the_reactants_eV": {"rev-vdW-DF2": 0.11, "r²SCAN+rVV10": 0.11, "optB88-vdW": 0.15, "RPBE": 0.11, "range": "0.04 eV, 33% of their mean size (0.04 eV without RPBE)"}, "reaction_energy_eV": {"rev-vdW-DF2": -0.51, "r²SCAN+rVV10": -0.55, "optB88-vdW": -0.48, "RPBE": -0.53, "range": "0.07 eV, 14% of their mean size (0.07 eV without RPBE)", "signs": "agree"}, "rates": {"about": "By transition-state theory, at kT/h over the highest in free energy of the top and the two sides, with no tunnelling, diffusion or count of equivalent paths. Where two fragments meet, a constant is per site, and is to be multiplied by both coverages. The adsorbate's atoms vibrate harmonically on a rigid slab, with imaginary modes and those under 50 cm⁻¹ raised to that, which understates the entropy of what is loosely bound.", "°C": [200, 300, 400], "forward": {"rev-vdW-DF2_zero_point_change_to_the_top_eV": -0.09, "rev-vdW-DF2_prefactor_over_the_top_at_300_°C_per_s": "9.3e+12", "log10_rate_constant_per_s": {"rev-vdW-DF2": [12.6, 12.7, 12.8], "r²SCAN+rVV10": [12.6, 12.7, 12.8], "optB88-vdW": [12.3, 12.4, 12.6], "RPBE": [12.7, 12.8, 12.9], "range": [0.4, 0.4, 0.3], "range_without_RPBE": [0.3, 0.3, 0.2]}}, "backward": {"rev-vdW-DF2_zero_point_change_to_the_top_eV": -0.01, "rev-vdW-DF2_prefactor_over_the_top_at_300_°C_per_s": "9.1e+12", "log10_rate_constant_per_s": {"rev-vdW-DF2": [6.4, 7.6, 8.4], "r²SCAN+rVV10": [6.0, 7.2, 8.1], "optB88-vdW": [6.3, 7.5, 8.4], "RPBE": [6.2, 7.4, 8.3], "range": [0.4, 0.4, 0.3], "range_without_RPBE": [0.4, 0.4, 0.3]}}}, "in_rev-vdW-DF2": {"apart": {"CH3C(CH)CH3*": "C to 3 Rh; H to 1 Rh; C to 1 Rh", "CH3C(C)CH3*": "C to 3 Rh; C to 1 Rh", "H*": "H to 3 Rh"}, "along_the_path": {"before": {"eV_against_the_top_on_the_structures_mesh": -0.08, "parting_C1–H2_Å": 1.2, "bonded": "C to 3 Rh; H to 1 Rh; C to 1 Rh"}, "top": {"eV_against_the_top_on_the_structures_mesh": 0.0, "parting_C1–H2_Å": 1.49, "bonded": "C to 3 Rh; H to 1 Rh; C to 1 Rh"}, "after": {"eV_against_the_top_on_the_structures_mesh": -0.64, "parting_C1–H2_Å": 3.16, "bonded": "C to 3 Rh; H to 3 Rh; C to 1 Rh"}}, "at_the_top": {"bonds_to_the_slab_Å": {"C1–Rh(s)": [1.99, 2.03, 2.06], "H2–Rh(s)": [1.64], "C3–Rh(s)": [2.26]}, "own_bonds_Å": {"C1–C3": 1.42, "C3–C4": 1.51, "C3–C8": 1.51}, "bader_charge_e": -0.2, "bader_charges_e": {"C1": -0.33, "C3": -0.03, "C4": 0.03, "C8": 0.02}, "work_function_eV": {"clean": 5.43, "with_it": 4.69}, "d_band_centre_of_the_bonded_atoms_when_clean_eV": -1.77, "largest_move_of_a_slab_atom_Å": 0.12, "wavenumbers_cm-1": "678i 89 113 141 198 229 233 284 366 416 480 552 602 825 916 950 1020 1029 1166 1314 1336 1355 1390 1404 1415 1435 1850 2875 2896 2929 2960 2994 2997", "structure_Å": "C1 0.00 0.00 1.35; H2 1.31 -0.59 1.72; C3 -0.96 -0.48 2.29; C4 -1.93 0.47 2.95; H5 -1.52 0.78 3.94; H6 -2.89 -0.02 3.13; H7 -2.09 1.39 2.36; C8 -0.70 -1.74 3.08; H9 -0.28 -1.47 4.07; H10 0.01 -2.41 2.57; H11 -1.63 -2.29 3.25; Rh(s) -1.41 -0.84 0.10; Rh(s) 1.37 -0.84 0.11; Rh(s) -0.01 1.55 0.10"}}, "run_times": ["a search for a fragment's poses with the learned potential PET-MAD (75 atoms): 379 s on 16 vCPUs (AMD EPYC).", "a search for a step's saddles with the learned potential PET-MAD (75 atoms): 488 s on 16 vCPUs (AMD EPYC).", "rev-vdW-DF2 search for a saddle and its ends in our DFT code, with the learned potential PET-MAD choosing the steps (75 atoms): 770 s on 16 vCPUs (AMD EPYC).", "rev-vdW-DF2 relaxation of a slab in our DFT code (64 atoms): 27 s on 16 vCPUs (AMD EPYC).", "rev-vdW-DF2 single point on a slab in our DFT code, with a search for lower electronic states, 3 runs (64 to 75 atoms): 18 to 406 s each on 16 vCPUs (AMD EPYC).", "r²SCAN+rVV10 single point on a slab in our DFT code, with a search for lower electronic states, 2 runs (64 to 75 atoms): 101 to 224 s each on 16 vCPUs (AMD EPYC).", "optB88-vdW single point on a slab in our DFT code, with a search for lower electronic states, 2 runs (64 to 75 atoms): 40 to 84 s each on 16 vCPUs (AMD EPYC).", "RPBE single point on a slab in our DFT code, with a search for lower electronic states, 2 runs (64 to 75 atoms): 29 to 54 s each on 16 vCPUs (AMD EPYC).", "searches for saddles and their ends with a learned potential, and not DFT (75 atoms): 16 s on one shared H100.", "rev-vdW-DF2 force constants of an adsorbate by finite differences in our DFT code, 2 runs (75 atoms): 476 to 595 s each on 16 vCPUs (AMD EPYC)."]}